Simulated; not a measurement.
{"formula": "RaPdO3", "space_group": "P6_3/mmc", "property": "spin–orbit splittings at the band edges", "method": {"name": "r²SCAN with spin–orbit coupling", "program": "dft", "known_error": "In our tests on 11 semiconductors with no atom heavier than tellurium, r²SCAN's split-off energies were typically 5% under the measured ones (in Carrier and Wei, arXiv:cond-mat/0403409), while its gaps are usually too narrow, and its spin splittings have had only one test against measurement (Sakano et al., arXiv:1205.3005)."}, "notes": ["The bands, and so the gap, were made self-consistent with spin–orbit coupling, with no atom moved.", "The crystal has an inversion, which with time reversal keeps every level twofold, so no band's spins are split.", "Coordinates of k are in the reciprocal axes of the conventional cell.", "The remaining notes are on the crystal's structure and ground state.", "Nearly all the compounds of Ra from which the hull is built are copies of like elements' compounds, so a missing competing phase is likelier than usual.", "In our tests on compounds of Rh, Ir, Pd, Pt or Au with oxygen or a halogen, the gap in r²SCAN was typically 30 to 50% narrower than HSE06's, which may itself be too wide."], "values": {"r²SCAN_gap_without_the_coupling_eV": 1.72, "r²SCAN_gap_with_the_coupling_eV": 1.66, "valence_top_at": "Γ", "conduction_bottom_at": "near k = (0.5, 0, 0.36)", "valence_spin_splitting_meV": 0, "valence_spin_splitting_coefficient_α_eV_Å": 0, "conduction_spin_splitting_meV": 0, "conduction_spin_splitting_coefficient_α_eV_Å": 0}, "structure": {"cell": {"a": 5.848, "c": 5.267}, "sites": [["Ra", "2c", "1/3", "2/3", 0.25], ["Pd", "2a", 0, 0, 0], ["O", "6h", 0.8491, 0.6982, 0.25]], "relaxed_in": "r²SCAN", "starting_structure": "a guess, made by putting other elements into another crystal's structure, with its cell estimated from like compounds, by learned potentials and a fit to DFT's volumes"}, "ground_state": {"method": "r²SCAN", "program": "dft", "energy_above_hull_meV_per_atom": 0, "magnetic_order": "none"}, "notes_on_the_results": {"notes": ["Without the coupling, neither edge is a threefold level that lies clear of the other bands, so no split-off energy is given."]}, "run_times": {"this_property": ["r²SCAN+SOC single point with band energies (10 atoms, 80 k-points, with a search for the band edges over many further k-points): 2.1 min on 16 vCPUs (Intel Xeon)."]}}